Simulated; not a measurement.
{"formula": "CsAgAl2Cl8", "space_group": "P-3", "property": "orbital make-up of the electronic states", "method": {"name": "r²SCAN+rVV10, with Löwdin's projections of the states", "program": "our DFT code", "known_error": "In our tests on 61 crystals, our DFT code and VASP agreed within 0.05 eV on a centre and 1 point on a share nine times in ten, but another choice of orbitals often changes a share by 10 to 60% of itself, and typically moves a centre by 0.1 eV, or by 0.3 for an early metal's d and 0.7 for a metal's p."}, "notes": ["Our DFT code projects the states on free atoms' orbitals, made orthogonal by Löwdin's method, and our own script averages over energy, so counts and shares are approximate.", "A shell's centre is the mean energy of the middle 80% of its filled states, over all its element's atoms, and its marks are the means around their 10% and 90% points. Its count includes its share of the bonds, so a formally empty shell has one too.", "Energies are from the valence-band top, and states are counted down to −12 eV, or −17 for Cs 5p, Al 3p and Cl 3p. A shell may have gaps between its marks, so its centre is a mean and needn't be a level. Weight in a distant band can pull a mark far out, and the centre too.", "The shares of the highest filled and the lowest empty state are means over any states that are degenerate with them. Those within 0.3 eV can differ, since a flatter band nearby can outweigh that state.", "The empty d shell of Cs isn't projected on, so the other atoms' shares take in part of that weight.", "These states are calculated without spin–orbit coupling, which would split Cs 5p.", "The remaining notes are on the crystal's structure and ground state.", "r²SCAN+rVV10 puts Cu's and Ag's filled d levels too high, so such a compound's gap is typically 1 to 2 eV too narrow, and can close."], "caution": "Some of these results are doubtful; see the notes after them.", "values": {"filled_shells": {"Cs 5p": {"electrons_per_atom": 6.0, "centre_eV": -6.66, "lower_mark_eV": -6.7, "upper_mark_eV": -6.4}, "Ag 4d": {"electrons_per_atom": 9.9, "centre_eV": -1.3, "lower_mark_eV": -3.0, "upper_mark_eV": -0.1}, "Al 3p": {"electrons_per_atom": 1.5, "centre_eV": null, "lower_mark_eV": null, "upper_mark_eV": -2.5}, "Cl 3p": {"electrons_per_atom": 5.5, "centre_eV": -2.41, "lower_mark_eV": -4.3, "upper_mark_eV": -1.2}}, "shares_within_0.3_eV_of_the_valence_band_top_percent": {"Ag 4d": 56, "Cl 3p": 41, "Al 3p": 1, "the rest": 2}, "shares_within_0.3_eV_of_the_conduction_band_bottom_percent": {"Cl 3p": 10, "Al 3p": 1, "the rest": 89}, "shares_of_the_highest_filled_state_percent": {"Ag 4d": 52, "Cl 3p": 46, "the rest": 2}, "shares_of_the_lowest_empty_state_percent": {"Cl 3p": 8, "the rest": 92}}, "structure": {"cell": {"a": 6.364, "c": 9.22}, "sites": [["Cs", "1a", 0, 0, 0], ["Ag", "1b", 0, 0, 0.5], ["Al", "2d", "1/3", "2/3", 0.2525], ["Cl", "2d", "1/3", "2/3", 0.0197], ["Cl", "6g", 0.0074, 0.3492, 0.3234]], "relaxed_in": "r²SCAN+rVV10", "starting_structure": "a calculated one from the Alexandria database"}, "ground_state": {"method": "r²SCAN+rVV10", "program": "our DFT code", "energy_above_hull_meV_per_atom": 0, "magnetic_order": "none"}, "notes_on_the_results": {"notes": ["Part of Al 3p lies far down, among the s bands, which pull its lower mark down to −14.7 eV, and can pull its centre too, which comes out at −8.17 eV, so neither is given as a value.", "The highest energy at which Cs 5p holds most of the states is −6.55 eV, and the next band begins 1.15 eV above that.", "The rest of the states lies in shells that aren't named, such as most elements' outer s, or in no orbital, as between the atoms. At the conduction-band bottom it is so large that the named shells are a poor description. Most metals' empty p shells aren't projected on, so their neighbours' counts and shares take in part of that weight."]}, "run_times": {"this_property": ["Our DFT code, r²SCAN+rVV10 single point with density of states (12 atoms, 75 k-points, 600-point k-mesh for the density of states): 9 s on 16 vCPUs (AMD EPYC)."]}}